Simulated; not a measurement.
{"formula": "C10H8N4O3S", "space_group": "P2_1", "property": "refractive index and optical absorption", "method": {"name": "r²SCAN+rVV10 by independent particles, moved to HSE06's gap, without excitons, local fields, phonons or spin–orbit coupling", "program": "dft", "known_error": "In our tests on three crystals of molecules or rare-gas atoms the refractive index was 6 to 9% too high, partly because their relaxed cells are denser than the measured ones."}, "notes": ["Local fields, which are strong in a molecule or a molecular ion, would lower the index most along its bonds, and can halve the birefringence, though they hardly changed a carbonate's.", "The onsets rest on HSE06's gap, which is too narrow in such crystals, and leave out excitons, which lower a real edge and so take back much of that error, or reverse it. In our two tests, that gap lay 0.3 and 0.4 eV above the measured edge of absorption.", "Coordinates of k are in the reciprocal axes of the conventional cell.", "The remaining notes are on the crystal's structure and ground state.", "In a crystal of molecules, the gap in r²SCAN+rVV10 was typically 35 to 45% narrower than by G₀W₀ in our tests."], "structure": {"cell": {"a": 9.493, "b": 4.816, "c": 11.905, "beta": 105.6}, "sites": [["C", "2a", 0.0785, 0, 0.1655], ["C", "2a", 0.1024, 0.3168, 0.7998], ["C", "2a", 0.1376, 0.3829, 0.443], ["C", "2a", 0.1549, 0.2932, 0.3366], ["C", "2a", 0.2311, 0.586, 0.5032], ["C", "2a", 0.2659, 0.3981, 0.2907], ["C", "2a", 0.2855, 0.2969, 0.1793], ["C", "2a", 0.3403, 0.6982, 0.4581], ["C", "2a", 0.3586, 0.6037, 0.3531], ["C", "2a", 0.404, 0.3718, 0.8686], ["H", "2a", 0.0528, 0.2955, 0.4775], ["H", "2a", 0.1977, 0.0254, 0.0447], ["H", "2a", 0.2182, 0.6595, 0.5857], ["H", "2a", 0.3949, 0.4562, 0.9511], ["H", "2a", 0.3899, 0.5328, 0.8023], ["H", "2a", 0.4113, 0.8585, 0.5064], ["H", "2a", 0.445, 0.6821, 0.318], ["H", "2a", 0.5065, 0.2593, 0.8792], ["O", "2a", 0.2649, 0.9287, 0.9129], ["O", "2a", 0.2727, 0.0188, 0.7083], ["O", "2a", 0.3791, 0.3839, 0.135], ["N", "2a", 0.0259, 0.3199, 0.881], ["N", "2a", 0.0548, 0.4763, 0.7074], ["N", "2a", 0.0634, 0.0963, 0.2691], ["N", "2a", 0.1908, 0.0892, 0.1251], ["S", "2a", 0.2661, 0.1235, 0.8202]], "relaxed_in": "r²SCAN+rVV10", "starting_structure": "a measured one from the Crystallography Open Database"}, "values": {"refractive_index_at_long_wavelengths": 1.8, "electronic_permittivity": 3.23, "refractive_index_at_589_nm": 1.85, "refractive_index_at_589_nm_by_polarisation": {"along b": 1.79, "at 47° from a": 1.8, "at 32° from c": 1.97}, "birefringence_at_long_wavelengths": 0.166, "birefringence_at_589_nm": 0.18, "abbe_number": 20, "onset_of_direct_absorption_at_1_per_μm_eV": 4.39, "onset_above_band_gap_eV": 0.14, "onset_of_direct_absorption_at_10_per_μm_eV": 4.4, "direct_absorption_at_589_nm_per_μm": 0, "efficiency_of_an_ideal_solar_cell_0.5_μm_thick_by_direct_absorption_percent": 0.0}, "ground_state": {"method": "r²SCAN+rVV10", "program": "dft", "energy_above_hull_meV_per_atom": 245, "magnetic_order": "none"}, "notes_on_the_results": {"notes": ["Every transition is moved up by 0.80 eV, which makes the least direct gap 4.39 eV, as in HSE06. The band gap in HSE06 is 4.25 eV, and without phonons nothing is absorbed between the two.", "The transition across r²SCAN+rVV10's least direct gap, at a point near k = (0.08, 0, −0.33), is weak: its Kane energy 2|p|²/m is 0.69 eV, as a mean over polarisations. That is summed over the 2 transitions within about 0.03 eV of the lowest. The first transition at that point whose mean Kane energy is 1 eV or more lies 0.54 eV higher. But absorption is strong just above that gap, so the transition across the least direct gap doesn't describe the edge.", "The polarisations' onsets lie close together: their spread, from where one reaches 1 per μm to where all do, is 0.02 eV.", "Up to 11 eV, the mean ε₂, smoothed by 0.1 eV, has 5 peaks, of which the lowest in energy and the most prominent are 3.9 at 4.5 eV, 3.8 at 4.9 eV, 3.7 at 5.5 eV and 3.8 at 7.2 eV."]}, "run_times": {"this_property": ["HSE06 single point with band energies (52 atoms, 12 k-points, bands at 8 k-points): 45 s on 16 vCPUs (AMD EPYC).", "r²SCAN+rVV10 single point with independent-particle optics (52 atoms, 36 k-points, 18-point k-mesh for the optics, 219 bands, k·p interpolation between the k-points): 42 s on 16 vCPUs (AMD EPYC).", "r²SCAN+rVV10 single point with independent-particle optics (52 atoms, 36 k-points, 1 k-point for the optics, 79 empty bands): 32 s on 16 vCPUs (AMD EPYC).", "Together these used 32 vCPU-minutes."]}}